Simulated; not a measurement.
{"formula": "V3SiC", "space_group": "Cmcm", "property": "surface energy and work function", "of": {"face": "(0 1 0)", "termination": "half a plane of Si, with 2 V at 1.12 Å beneath it as cut"}, "method": {"name": "r²SCAN on a slab", "program": "dft", "known_error": "In our r²SCAN tests, work functions were 0.2 eV too low on average and up to 0.7 (37 faces of 16 crystals), and five elements' mean surface energies within 21% of measurement; compounds' are untested."}, "notes": ["The surface stress is rough: in our test on one face of a metal, it went from 0.8 to 1.9 N/m with the mesh and the thickness.", "The cut leaves half of one plane on each side, and a face that ends in a whole plane can have very different values.", "The cut breaks 38.1 V–Si (2.46 to 2.92 Å) and 16.9 V–V (2.82 Å) bonds per nm², for the two new faces together.", "The slab is bare and stoichiometric. A learned potential (PET-OMat) chose its cut and starting positions, from which r²SCAN relaxed it. A reconstruction may have been missed, and no other thickness was tried."], "caution": "The crystal's structure or ground state is in some doubt; see the notes after the results.", "values": {"surface_energy_J_per_m2": 2.63, "work_function_eV": 4.78, "tensile_surface_stress_averaged_over_directions_N_per_m": 1.6, "outer_atoms_move_out_from_slab_middle_A": {"Si": {"least": -0.13, "greatest": 0.03}}}, "structure": {"cell": {"a": 3.046, "b": 9.691, "c": 7.759}, "sites": [["V", "4c", 0, 0.0475, 0.25], ["V", "8f", 0, 0.3656, 0.0499], ["Si", "4c", 0, 0.7464, 0.25], ["C", "4a", 0, 0, 0]], "relaxed_in": "r²SCAN", "starting_structure": "a calculated one, made by putting other elements into a structure from the Materials Project or the Crystallography Open Database and relaxing it with the learned potential PET-OMat", "slab": {"atoms": 60, "thickness_A": 14.5, "surface_cell": {"a": 6.09, "b": 7.76, "gamma": 90.0}}}, "ground_state": {"method": "r²SCAN", "program": "dft", "energy_above_hull_meV_per_atom": 26, "magnetic_order": "none"}, "notes_on_the_results": {"notes": ["Another cut of this face gives 2.95 J/m², as the mean of its two sides.", "The remaining notes are on the crystal's structure and ground state.", "The crystal lies 26 meV per atom above another structure of this formula, one built by analogy with a form of Ce₃SiC, in space group Pnma."]}, "run_times": {"this_property": ["The learned potential PET-OMat, first guess at the structure, which DFT may not use (10 atoms): 11 s on 4 vCPUs (AMD EPYC).", "The learned potential PET-OMat, screening and relaxations of candidate slabs, 3 runs (at most 112 atoms): from 35 s (1 face) to 3.1 min (14 faces) on 16 vCPUs (Intel Xeon), summing to 4.3 min.", "r²SCAN relaxation in a fixed cell, 4 runs (cell with vacuum): from 33 s (20 atoms, 144 k-points, 5 steps) to 56 s (60 atoms, 30 k-points, 5 steps) on 16 vCPUs (AMD EPYC), summing to 2.9 min.", "r²SCAN single point, 8 runs: from 22 s (10 atoms, 1,890 k-points) to 52 s (60 atoms, 63 k-points, cell with vacuum) on 16 vCPUs (AMD EPYC), summing to 4.3 min.", "Together these used 3.1 vCPU-hours.", "These runs were for 4 cuts of its faces together."]}}